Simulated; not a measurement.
{"conductor": "RhAl (CsCl type)", "space_group": "Pm-3m (221)", "shape": "a free-standing (110) film", "atoms_in_the_bare_cut's_repeat": "Al5Rh5", "cover_on_the_upper_face": "O", "nominal_thickness_nm_at_r²SCAN's_lattice": 1.05, "series": ["The (110) films of RhAl (CsCl type), with O on the upper face", "Covers on the 1.05 nm (110) film of RhAl (CsCl type)"], "about": "The ballistic conductance counts the channels that are open along the current, with the atoms at rest. It's the most that this perfect periodic structure could pass, with ideal contacts, and isn't a resistivity: a real line conducts far less once it's longer than a mean free path, and roughness can scatter its surface's states most.", "method": "Plane-wave PAW DFT in VASP, in r²SCAN, PBEsol and RPBE, at 450 eV, with the datasets O, Al and Rh_pv, about 13 Å of vacuum and no dipole correction. The structure is r²SCAN's, and in PBEsol and RPBE it's scaled evenly to that method's own bulk volume, without being relaxed again. The self-consistent run, which gives the work function, has a Gaussian smearing of 0.06 eV, and k-points that span 60 Å or more. In its fixed potential we took the bands and their slopes at 554 k-points in r²SCAN, on a mesh that is 2 times as fine near the Fermi level. Our own script then continued each level linearly across its cell of that mesh, found the chemical potential at 300 K, and averaged the number of open channels over the electrons' energies. The bulk's values are calculated likewise, along the same direction. The nominal thickness is that of a layer that holds the conductor's atoms at the bulk's mean volume for an atom. The adsorption energy is over the bare film and half of a molecule of O2, at 0 K and with no zero-point energy, so a negative one binds. 1 fΩ m² is 10⁻¹⁵ Ω m², and one quantum is 77.5 µS.", "structure_found_by": "It's a flat cut through the crystal. It keeps r²SCAN's bulk lattice along its plane, in the shortest repeat. PBEsol relaxed all its atoms, both as cut and from a shaken start with no symmetry. The shaken one ended no lower, to within 5 meV, so r²SCAN then relaxed the other. Longer repeats and other packings weren't searched, so it needn't be the lowest form, and a real film might reconstruct or break up. One O atom in each repeat was then set on the upper face at 6 places in turn, and the whole film was shaken and relaxed in PBEsol. Those ended up to 1.12 eV apart, and r²SCAN relaxed the lowest, in any symmetry that it nearly had and that cost it no energy. Other coverages, other orders and starts beneath the face weren't tried. The cover has one atom in each repeat of the bare film, or 8.0 per nm². It's perfectly ordered, so it changes the bands but scatters nothing. Its atoms lie 3.0 Å apart, in rows that are 4.2 Å apart and run at 0° to [001] and 90° to [1-10]. r²SCAN's relaxation has 0.1 eV of smearing, and k-points that span 40 Å or more. With those it also tried a start with parallel moments and one with mixed signs. No moment of 0.1 μB stayed that lowers the cell by 3 meV, so the final runs start with no spin.", "tests": "Our sums gave free electrons' exact conductance within 1% in one, two and three dimensions, but they can miscount at a node or a small gap, usually upwards, unless the mesh there is very fine. Several metals' bulk conductances are within about 1% of those that a second code, our DFT code, gave by another method, and CoSi's and CuAl2's within 3%. A finer mesh moved most tested bulks' by at most about 1%. In seven films, of Cu, Ru, Mo, NiAl, MoP, CoSi and NbAs, a cutoff of 600 eV, 5 Å more vacuum, denser k-points or a finer mesh for the bands moved r²SCAN's conductance by at most 1.1%, its excess energy by 0.4% and its work function by 0.03 eV (0.7%). ", "lab_check": "The conductance hasn't been checked against measurements. The work functions missed our check, on 24 clean faces of ten elements, in films of 1.5 nm or more, against Derry, Kern and Worth's recommended values (as arXiv:1902.07811 quotes them). On average r²SCAN's were 0.28 eV (5.9%) off, PBEsol's 0.20 eV (4.2%) and RPBE's 0.41 eV (8.7%), mostly too low, where our mark was 5%. Their changes between faces were 38 to 43% off, against a mark of 35%, though about 89% had the right sign.", "results": {"r²SCAN": {"ballistic_conductance_along": {"[001]": {"in_quanta_of_2e2_over_h_per_nm_of_width": 8.31, "per_area_of_the_cross_section_per_fOhm_m2": 0.612, "the_bulk's_per_fOhm_m2": 0.469, "over_the_bulk's": 1.3, "over_the_bare_film's": 0.921, "quanta_with_the_chemical_potential_shifted_by_eV": {"-0.2": 8.7, "-0.1": 9.02, "+0.1": 8.18, "+0.2": 8.33}, "conductivity_over_the_bulk's_if_all_states_had_one_lifetime": 0.921}, "[1-10]": {"in_quanta_of_2e2_over_h_per_nm_of_width": 4.15, "per_area_of_the_cross_section_per_fOhm_m2": 0.306, "the_bulk's_per_fOhm_m2": 0.412, "over_the_bulk's": 0.743, "over_the_bare_film's": 0.79, "quanta_with_the_chemical_potential_shifted_by_eV": {"-0.2": 4.2, "-0.1": 4.25, "+0.1": 4.25, "+0.2": 4.57}, "conductivity_over_the_bulk's_if_all_states_had_one_lifetime": 0.441}}, "density_of_states_at_the_chemical_potential_per_eV_and_atom_of_the_conductor": 0.351, "the_bulk's_density_of_states": 0.217, "mean_of_the_two_faces'_work_functions_eV": 5.42, "adsorption_energy_eV_per_atom": -3.2}, "PBEsol": {"lengths_scaled_by": 0.9982, "ballistic_conductance_along": {"[001]": {"in_quanta_of_2e2_over_h_per_nm_of_width": 8.37, "per_area_of_the_cross_section_per_fOhm_m2": 0.617, "the_bulk's_per_fOhm_m2": 0.482, "over_the_bulk's": 1.28, "over_the_bare_film's": 0.916, "quanta_with_the_chemical_potential_shifted_by_eV": {"-0.2": 9.01, "-0.1": 9.33, "+0.1": 8.29, "+0.2": 8.39}, "conductivity_over_the_bulk's_if_all_states_had_one_lifetime": 0.9}, "[1-10]": {"in_quanta_of_2e2_over_h_per_nm_of_width": 4.21, "per_area_of_the_cross_section_per_fOhm_m2": 0.31, "the_bulk's_per_fOhm_m2": 0.423, "over_the_bulk's": 0.734, "over_the_bare_film's": 0.798, "quanta_with_the_chemical_potential_shifted_by_eV": {"-0.2": 4.15, "-0.1": 4.21, "+0.1": 4.42, "+0.2": 4.83}, "conductivity_over_the_bulk's_if_all_states_had_one_lifetime": 0.438}}, "density_of_states_at_the_chemical_potential_per_eV_and_atom_of_the_conductor": 0.363, "the_bulk's_density_of_states": 0.233, "mean_of_the_two_faces'_work_functions_eV": 5.44, "adsorption_energy_eV_per_atom": -3.05}, "RPBE": {"lengths_scaled_by": 1.0138, "ballistic_conductance_along": {"[001]": {"in_quanta_of_2e2_over_h_per_nm_of_width": 8.27, "per_area_of_the_cross_section_per_fOhm_m2": 0.601, "the_bulk's_per_fOhm_m2": 0.479, "over_the_bulk's": 1.25, "over_the_bare_film's": 0.918, "quanta_with_the_chemical_potential_shifted_by_eV": {"-0.2": 8.67, "-0.1": 9.03, "+0.1": 8.24, "+0.2": 8.35}, "conductivity_over_the_bulk's_if_all_states_had_one_lifetime": 0.86}, "[1-10]": {"in_quanta_of_2e2_over_h_per_nm_of_width": 4.12, "per_area_of_the_cross_section_per_fOhm_m2": 0.299, "the_bulk's_per_fOhm_m2": 0.42, "over_the_bulk's": 0.713, "over_the_bare_film's": 0.781, "quanta_with_the_chemical_potential_shifted_by_eV": {"-0.2": 4.07, "-0.1": 4.25, "+0.1": 4.41, "+0.2": 4.89}, "conductivity_over_the_bulk's_if_all_states_had_one_lifetime": 0.43}}, "density_of_states_at_the_chemical_potential_per_eV_and_atom_of_the_conductor": 0.38, "the_bulk's_density_of_states": 0.254, "mean_of_the_two_faces'_work_functions_eV": 5.23, "adsorption_energy_eV_per_atom": -2.7}}, "agreement_on_the_conductance_per_area": {"[001]": {"range_across_methods_as_percent_of_their_mean": 3, "it_is": "above the bulk's in every method"}, "[1-10]": {"range_across_methods_as_percent_of_their_mean": 4, "it_is": "below the bulk's in every method"}}, "inside_the_film": {"about": "In r²SCAN. The shares of the conductance along [001] weigh each state by its projections on the atoms' spheres, which favour d orbitals.", "layers": 5, "spacings_of_the_top_layers_in_the_bulk_and_here_A": [[2.105, 2.176], [2.105, 2.08], [2.105, 2.103]], "the_cover": {"atoms_per_nm2": 8.0, "height_over_the_conductor's_highest_atom_A": 0.87, "bonds_within_1.25_times_its_shortest_A": {"Al": [1.77, 1.77], "Rh": [2.21]}, "percent_of_the_conductance": 5.3}, "percent_of_the_conductance_by_layer_from_the_top": [["AlRh", 26.3], ["AlRh", 18.2], ["AlRh", 12.2], ["AlRh", 14.2], ["AlRh", 23.9]]}, "structure_in_r²SCAN": {"repeat_A": [[2.9774, 0.0, 0.0], [0.0, 4.2107, 0.0]], "currents'_directions": {"[001]": [1.0, 0.0, 0.0], "[1-10]": [0.0, 1.0, 0.0]}, "atoms_A": [["Al", 1.495, 2.037, 7.446], ["Rh", 0.006, -0.07, 7.587], ["Al", 1.495, -0.065, 9.575], ["Rh", 0.006, 2.041, 9.652], ["Al", 1.495, 2.037, 11.738], ["Rh", 0.006, -0.064, 11.696], ["Al", 1.495, -0.087, 13.79], ["Rh", 0.006, 2.043, 13.805], ["Al", 1.495, 2.097, 16.225], ["Rh", 0.006, -0.049, 15.722], ["O", 0.006, 1.684, 17.095]]}, "run_times": ["r²SCAN relaxation of a bulk crystal, in VASP, 2 runs (2 atoms): 19 to 41 s each on 16 vCPUs (AMD EPYC, Intel Xeon).", "r²SCAN bands of a bulk crystal, in VASP (2 atoms): 330 s on 16 vCPUs (AMD EPYC).", "PBEsol relaxation of a bulk crystal, in VASP, 2 runs (2 atoms): 8 to 13 s each on 16 vCPUs (AMD EPYC).", "PBEsol bands of a bulk crystal, in VASP (2 atoms): 99 s on 16 vCPUs (AMD EPYC).", "RPBE relaxation of a bulk crystal, in VASP, 2 runs (2 atoms): 7 to 17 s each on 16 vCPUs (Intel Xeon).", "RPBE bands of a bulk crystal, in VASP (2 atoms): 109 s on 16 vCPUs (AMD EPYC).", "PBEsol relaxation of a film, in VASP, 9 runs (10 to 11 atoms): 50 to 1,150 s each on 16 vCPUs (AMD EPYC, Intel Xeon).", "r²SCAN relaxation of a film, in VASP, 2 runs (10 to 11 atoms): 324 to 663 s each on 16 vCPUs (AMD EPYC).", "r²SCAN single point of a film, in VASP, 5 runs (10 to 11 atoms): 171 to 861 s each on 16 vCPUs (AMD EPYC, Intel Xeon).", "r²SCAN bands of a film, in VASP, 2 runs (10 to 11 atoms): 1,521 to 2,809 s each on 16 vCPUs (AMD EPYC).", "r²SCAN single point of a bulk crystal, in VASP (2 atoms): 133 s on 16 vCPUs (Intel Xeon).", "PBEsol bands of a film, in VASP, 2 runs (10 to 11 atoms): 1,071 to 1,313 s each on 16 vCPUs (AMD EPYC, Intel Xeon).", "PBEsol single point of a bulk crystal, in VASP (2 atoms): 116 s on 16 vCPUs (Intel Xeon).", "RPBE bands of a film, in VASP, 2 runs (10 to 11 atoms): 591 to 1,038 s each on 16 vCPUs (AMD EPYC, Intel Xeon).", "RPBE single point of a bulk crystal, in VASP (2 atoms): 53 s on 16 vCPUs (Intel Xeon).", "PBEsol relaxation of a film, in VASP, which ended unfinished, 2 runs (11 atoms): 1,725 to 2,407 s each on 16 vCPUs (AMD EPYC, Intel Xeon).", "r²SCAN relaxation of a molecule, in VASP, 2 runs (2 atoms): 24 to 63 s each on 16 vCPUs (AMD EPYC).", "r²SCAN single point of a molecule, in VASP (2 atoms): 34 s on 16 vCPUs (AMD EPYC).", "PBEsol single point of a film, in VASP (10 atoms): 162 s on 16 vCPUs (AMD EPYC).", "PBEsol relaxation of a molecule, in VASP, 2 runs (2 atoms): 14 to 30 s each on 16 vCPUs (AMD EPYC).", "PBEsol single point of a molecule, in VASP (2 atoms): 14 s on 16 vCPUs (AMD EPYC).", "RPBE single point of a film, in VASP (10 atoms): 208 s on 16 vCPUs (Intel Xeon).", "RPBE relaxation of a molecule, in VASP, 2 runs (2 atoms): 17 to 28 s each on 16 vCPUs (AMD EPYC).", "RPBE single point of a molecule, in VASP (2 atoms): 13 s on 16 vCPUs (AMD EPYC)."]}